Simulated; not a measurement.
{"formula": "ZnSe", "space_group": "P6_3mc", "property": "elastic stiffness", "method": {"name": "r²SCAN, from the stresses under strains of about 1% with the atoms relaxed, at 0 K", "program": "dft", "known_error": "In our tests of r²SCAN on semiconductors and insulators without moments, the bulk modulus was typically 6% from the measured one (167 crystals), and the shear modulus 4%, mostly too high (57)."}, "notes": ["The constants are the independent ones, in Voigt's notation, with x along a and y in the plane of a and b.", "The first three moduli are a polycrystal's, as Hill's means of Reuss's and Voigt's bounds, and they give the sound speeds and the Debye temperature. The hydrostatic bulk modulus is a single crystal's, in the limit of zero pressure. The minimum conductivity is Cahill's estimate of what vibrations alone would carry in the same solid fully disordered, at high temperature, and isn't the crystal's.", "An elastically stable crystal can still have unstable vibrations.", "The remaining notes are on the crystal's structure and ground state.", "A crystal with this formula and space group has been made, but this one began from another, predicted structure, and needn't have the same arrangement of atoms.", "The gap in r²SCAN is typically 20 to 30% too narrow, by our tests."], "structure": {"cell": {"a": 4.005, "c": 32.732}, "sites": [["Zn", "2a", 0, 0, 0], ["Zn", "2a", 0, 0, 0.2003], ["Zn", "2b", "1/3", "2/3", 0.1001], ["Zn", "2b", "1/3", "2/3", 0.4001], ["Zn", "2b", "1/3", "2/3", 0.8002], ["Se", "2a", 0, 0, 0.075], ["Se", "2a", 0, 0, 0.2752], ["Se", "2b", "1/3", "2/3", 0.1752], ["Se", "2b", "1/3", "2/3", 0.475], ["Se", "2b", "1/3", "2/3", 0.8751]], "relaxed_in": "r²SCAN", "starting_structure": "a guess, made by putting other elements into another crystal's structure, and relaxing or resizing it with learned potentials"}, "values": {"bulk_modulus_GPa": 65.2, "shear_modulus_GPa": 30.0, "young_modulus_GPa": 78.1, "poisson_ratio": 0.3, "elastically_stable": true, "elastic_constants_GPa": {"C11": 108, "C12": 49.3, "C13": 37.5, "C33": 122, "C44": 25.9}, "density_g_per_cm3": 5.27, "hydrostatic_bulk_modulus_GPa": 65.2, "bulk_modulus_bounds_GPa": [65.2, 65.2], "shear_modulus_bounds_GPa": [29.5, 30.5], "universal_anisotropy_index": 0.17, "bulk_over_shear_modulus": 2.17, "young_moduli_along_x_y_z_GPa": [82.0, 82.0, 104], "linear_compressibilities_along_x_y_z_per_TPa": [5.14, 5.14, 5.05], "longitudinal_sound_speed_km_per_s": 4.47, "transverse_sound_speed_km_per_s": 2.39, "mean_sound_speed_km_per_s": 2.67, "debye_temperature_K": 280, "minimum_lattice_thermal_conductivity_W_per_m_K": 0.64}, "measured": ["Measured on ZnSe (F-43m): Debye temperature 276 K.", "Measured on ZnSe (F-43m): Debye temperature 271 K.", "Measured on ZnSe (zincblende, F-43m): Debye temperature 271 K (calorimetric, low-temperature limit).", "Measured on ZnSe (F-43m): Poisson's ratio 0.29.", "Measured on ZnSe (sphalerite, F-43m): Poisson's ratio 0.28 (CVD material).", "Measured on ZnSe (F-43m): Poisson's ratio 0.28 (polycrystal, CVD).", "Measured on ZnSe (F-43m): Young's modulus 70.97 GPa.", "Measured on ZnSe (F-43m): Young's modulus 67 GPa (polycrystal, standard CVD).", "Measured on ZnSe (F-43m): Young's modulus 70.3 GPa.", "Measured on ZnSe (F-43m): bulk modulus 62.4 GPa.", "Measured on ZnSe (F-43m): bulk modulus 61.8 GPa.", "Measured on ZnSe (stilleite, cubic, F-43m): density 5.263 g/cm³ (298 K, X-ray cell volume).", "Measured on ZnSe (sphalerite, F-43m): density 5.264 g/cm³.", "Measured on ZnSe (zincblende, F-43m): density 5.27 g/cm³.", "Measured on ZnSe (F-43m): longitudinal speed of sound 4.27 km/s (298 K).", "Measured on ZnSe (F-43m): longitudinal speed of sound 4.37 km/s.", "Measured on ZnSe (F-43m): shear modulus 29.1 GPa.", "Measured on ZnSe (F-43m): shear modulus 28.9 GPa (polycrystal, ultrasonic pulse-echo overlap).", "Measured on ZnSe (F-43m): transverse speed of sound 2.46 km/s."], "ground_state": {"method": "r²SCAN", "program": "dft", "energy_above_hull_meV_per_atom": 0, "magnetic_order": "none"}, "run_times": {"this_property": ["r²SCAN relaxation in a fixed cell for the elastic constants, 5 runs (20 atoms, 49 k-points): from 13 s (2 steps) to 27 s (3 steps) on 16 vCPUs (AMD EPYC), summing to 92 s."]}}